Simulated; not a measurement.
{"title": "Selective deposition: Mo(CO)₆ [hexacarbonylmolybdenum] on a layer of the inhibitor SiMe₂(nOct)(NMe₂) [(dimethylamino)dimethyl(octyl)silane] on bare W(110)", "layer": {"each_molecule_binds_by": "SiMe₂(nOct)(NMe₂) → SiC₁₁H₂₆N* + CH₃*", "molecules_in_the_full_cell": 2, "molecules_per_nm2": 1.3, "note": "The layer is taken as given here, whether or not it would form and last at a process's temperature."}, "notation": "A star marks what is bound to the surface, and an inhibitor's group is written as its formula in square brackets.", "series": [{"series": "Selective deposition: Mo(CO)₆ [hexacarbonylmolybdenum] on a layer of SiMe₂(nOct)(NMe₂) [(dimethylamino)dimethyl(octyl)silane] on each surface", "what_changes": "the surface"}, {"series": "Selective deposition: each precursor on a layer of SiMe₂(nOct)(NMe₂) [(dimethylamino)dimethyl(octyl)silane] on bare W(110)", "what_changes": "the precursor"}, {"series": "Selective deposition: Mo(CO)₆ [hexacarbonylmolybdenum] on a layer of each inhibitor on bare W(110)", "what_changes": "the inhibitor"}], "method": {"slab": "The slab was cut from the bulk crystal, with 4 atomic layers. The lowest 2 are held at the bulk's places. Its pattern was then repeated in a wider cell. Learned potentials proposed the layer's packing. For this record DFT relaxed all but the 42 held atoms of the slab's 170 (W₈₄Si₂C₂₄H₅₈N₂), in a periodic cell of 12.94 by 12.94 Å at 118° (1.48 nm²) that is 30 Å high. Those atoms and that height are the full layer's.", "dft": "Plane-wave PAW DFT, with a cutoff of 540 eV (around which the plane waves fade out), a 2×2 mesh of k-points shifted from Γ by 0.5 and 0.5 of a step, Gaussian smearing of 0.2 eV and a dipole correction. Each gas is one molecule in a box, at the same cutoff. Structures were converged on r²SCAN+rVV10's own forces, to 0.05 eV/Å, or at worst 0.1, unless a doubt says otherwise, by our optimiser, in which a learned potential only chooses the next point. Each energy is then a single point with a search for lower electronic states, magnetic ones included. The values in optB88-vdW and rev-vdW-DF2 are such single points on r²SCAN+rVV10's structures, and not those methods' own minima or saddles.", "search": "The structures were proposed by the potential PET-MAD (PET-MAD-S 1.6, learned from r²SCAN without spin), with D3(BJ) added. For binding, the whole precursor was dropped on the layer from up to 32 starts, and the lowest were briefly annealed with the layer. A reaction's own start counts as bound too, unless the potential's way in to it has a hump that would hinder it. A lower start behind such a hump is noted, or listed as a reaction if it binds by over 1.8 eV. Each search's energies count from the lowest, in DFT, of a few forms of the layer alone, among them any lower one that it had itself made. These reactions were searched, unless a note says otherwise: the sort that is fastest on the clean face and up to two others, at the roomiest places that the layer leaves, and the likeliest of a few sorts of attack on the inhibitor. For each, the precursor was lowered into the layer from up to 32 starts, held with its bonds half made, and annealed. The lowest structures were climbed to saddles, or scanned along those bonds. Where the top was low, the precursor was also drawn back out by stages, to look for a higher point on its way in. DFT then converged the best path's top and its products, but didn't follow the path between them. A saddle has a negative curvature in DFT along the reacting bonds, and may have soft unstable motions besides. Where none was reached, the top is a structure that springs held, without the springs' energy, which can lie above or below the true saddle. Where the way in has a top too, the values are for the one whose free energy at 500 K is estimated to be higher, and each rate takes whichever is higher by its own method and temperature. A second learned potential also annealed some of the best structures, and its structure is used where DFT found that clearly lower. A lower pose or path, or another reaction altogether, may exist.", "states": "All of these are r²SCAN+rVV10's, unless a key names another method. An atom's number is its place in the cell, and a bonded neighbour is any atom within about 1.3 times the sum of the covalent radii, which at a saddle can be a mere contact. Energies count from the surface before the step, with any arriving gas far away. The dipole is the whole cell's, and is positive where its positive end is on top. The room above a site is the mean distance to the inhibitors' nearest heavy atom from points 1.5, 3 and 4.5 Å above it, each counted up to 6 Å. Positions are those of the precursor and the atoms that hold it, with the vacuum along +z.", "rates": "Rates are by transition-state theory, from each named method's energies on r²SCAN+rVV10's structures, with a value for each temperature. The spread is the range of the methods' logarithms. rev-vdW-DF2 and optB88-vdW are close kin, so their agreement shows little. Gases are ideal, with their translation, rigid rotation, symmetry number and spin. Estimated vibrations come from a rule of ours, which turns a gas's rigid motions into soft vibrations and is fitted to calculated ones, so their prefactors are only typical ones. On 919 calculated states, most of them outside that fit, it misses the free energy's thermal part by 12% on average (about 13-fold in a rate at 280 °C), and by far more with bulky ligands, so it's shifted to match a like calculated state where there is one. For a bulky precursor that is bonded or reacting on an insulator's layer, that shift instead comes from fits of ours to how tightly its structure is held, made on about 4,000 calculated states. With each face left out in turn, they miss those states' thermal part by 5% on average (about threefold in a rate at 250 °C). They're less sure in the most crowded states, and at a top that is no saddle. On a conductor's layer the same fits are used, and are less sure, since they were made on insulators. They're corrected there by half of their mean miss on the clean face, for that precursor or else for others. Every site is taken to cover 0.2 nm², to match the calculated one, to ignore its neighbours and to trap each molecule that strikes it while it's empty. Desorption follows from that by detailed balance. “At once” marks a constant over kT/h, about 10¹³ s⁻¹, where this theory fails and no spread is given. A reaction's rate is how fast an unreacted site is converted for good, if that were its only reaction. A product can fall back until its by-product leaves, or until a further step uses it up, which is assumed to take a second. Only the time that a site spends unreacted is counted, unless a reaction's note says otherwise, so a rate can exceed that step's. A reaction with no barrier, whose product lies below the bound molecule, is taken straight from the gas, with no wait as that molecule, so its rate is an upper limit. The rate includes the wait for a molecule, so it can't exceed the collisions, and methods that all reach that limit may still differ on the barrier. Tunnelling, other conformers and a weakly bound molecule's free gliding are left out, so the spread isn't the whole error. These are single steps on an ideal face, and not rates of growth. An unbonded top on the way in has a loose molecule's estimate, plus 0.14 eV at 500 K, which is the mean excess of six such tops' own vibrations on oxides."}, "known_errors": ["This method's transition states missed our check against measurements: r²SCAN+rVV10 put 18 of 19, mostly of small molecules on silicon and metals, lower against the gas than experiments do, and was off by 0.38 eV on average (76% of their mean size, or 3.7 decades in a rate at 250 °C), and rev-vdW-DF2 by 0.30 eV (59%). A second check judged r²SCAN+rVV10's mean errors by pass marks that we fixed beforehand. Its measurements are mostly of small molecules, and its desorptions mostly of weakly bound ones, near 200 K. The 55 free-energy barriers to desorption from metals were 22% off, mostly too high, which passes, but is no better than guessing one value for all (rev-vdW-DF2 was 30% off, mostly too low, and misses). Without Au and Ag r²SCAN+rVV10's error is 32%, which would miss. The 31 on bare oxides and graphite were 18% off, which passes (rev-vdW-DF2 was 29% off, and misses). The 20 prefactors of desorption were 1.5 decades off, mostly too high, which only just passes, but is no better than guessing one value for all. The 16 free-energy barriers to a first reaction on metals were 26% off, mostly too low, which misses (rev-vdW-DF2 was 26% off, mostly too low, and misses). The 14 free-energy barriers to a layer's decomposition on metals were 51% off, mostly too high, which misses, and is no better than guessing one value for all (rev-vdW-DF2 was 50% off, and misses). The worst was four times too high, in a perfect layer that left its fragments no free site, and 3 more layers gave no value. The 10 chances that a precursor reacts at a collision were 4.2 decades off, too high in 8, which misses, and is no better than guessing one value for all (rev-vdW-DF2 was 4.0 decades off, too high in 8, and misses). About half of those references are our estimates from the dose that saturates a face, whereas the calculation is for its best site. The 12 chances that H₂ or CH₄ reacts at a collision with a metal were 1.6 decades off, too high in 12, which passes (rev-vdW-DF2 was 1.0 decades off, too high in 10, and passes). The 43 full layers' densities were 27% off, which misses. On metals the outcome was right for 42 of 43 molecules that react on heating, and 18 of 27 that leave whole, which misses. Another 5 of its slowest cases hadn't ended. No rate was checked for a precursor of Mo, Ru or Hf, on a native oxide, or for any precursor on a layer.", "The layer is one packing in a small periodic cell, on an ideal slab, and a missing molecule repeats in every cell. A real layer has a range of gaps, and boundaries and dirt, and can spread aside to make room. A co-reactant can also change it, as by hydrolysing a silane's remaining ligands. So these numbers don't say whether a real film grows. No barrier in a layer has been checked against a measurement.", "Forty cases on layers were searched again, from another seed and with twice the effort. In r²SCAN+rVV10, 76 bound states moved by 0.06 eV on average (5% of the binding), and three were lower by 0.2 to 0.9 eV. 126 reactions' tops moved by 0.15 eV (13% of their mean distance from the gas's level): 12 were lower by 0.2 to 1.3 eV, and 14 higher by 0.2 to 1.0. So the fastest rate at 250 °C moved over a hundredfold on 17 of 75 faces. Both searches share their potentials and their rules for sites, and can miss the same path.", "Outside the rates, energies are electronic ones, extrapolated to no smearing, with no zero-point, thermal or entropy terms and no spin–orbit coupling. They hold for this slab and coverage, and the slab's size wasn't varied for this case.", "These are calculated steps on ideal slabs, and no forecast of whether or where a film grows, even where the methods agree. A rule that we built on such steps called 22 of 50 published cases of selective deposition rightly (44%), where always saying “no selectivity” gets 25."], "on_the_full_layer": {"the_layer_alone": {"room_above_the_roomiest_site_Å": 2.5, "work_function_eV": 3.19, "dipole_e_Å": 1.52}, "binding": {"value": {"quantity": "adsorption energy of the whole precursor, which is negative where it binds", "eV": {"r²SCAN+rVV10": -0.67, "optB88-vdW": -0.84, "rev-vdW-DF2": -0.56}, "agreement": "The slab's 3 methods with dispersion agree on the sign, and span 0.28 eV, or 42% of r²SCAN+rVV10's value."}, "held_by": "no bond or hydrogen bond, going by distances", "shortest_distances_Å": {"its O to an inhibitor's H": 2.63}, "height_of_its_Mo_above_the_undisturbed_layer's_highest_heavy_atom_Å": 0.0, "bader_charge_of_the_bound_molecule_e": -0.04, "notes_on_the_results": {"doubts": ["The whole precursor binds more strongly once it has entered between the inhibitors, which is listed as a reaction."]}}, "reactions": [{"sort": "scission of its Mo–CO bond", "equation": "Mo(CO)₆ → Mo(CO)₅* + CO*"}, {"sort": "the whole precursor's entry between the inhibitors, to bind there", "equation": "Mo(CO)₆ → Mo(CO)₆*, between the inhibitors"}], "not_searched": ["No attack on the inhibitor was searched, since none of the usual sorts suits it and this precursor."], "rates": {"celsius": [150, 250, 350], "gas_pressure_Pa": 10, "log10_collisions_with_a_site_per_second": [4.2, 4.2, 4.1], "the_whole_molecule": {"vibrations": "estimated", "entropy_of_adsorption_J_per_mol_K_at_250_C_and_1_bar": -162, "desorption": {"log10_prefactor_per_second_at_250_C": 16.4, "arrhenius_activation_energy_eV_at_250_C": {"r²SCAN+rVV10": 0.56, "rev-vdW-DF2": 0.45, "optB88-vdW": 0.73}, "log10_rate_constant_per_second": {"r²SCAN+rVV10": [9.8, 11.1, 11.9], "rev-vdW-DF2": [11.0, 12.1, 12.8], "optB88-vdW": [7.7, 9.4, 10.5], "spread": [3.3, 2.7, 2.3]}}, "log10_share_of_sites_taken_if_it_did_not_react": {"r²SCAN+rVV10": [-5.6, -6.9, -7.8], "rev-vdW-DF2": [-6.8, -7.9, -8.6], "optB88-vdW": [-3.5, -5.3, -6.4], "spread": [3.3, 2.6, 2.2]}}, "reactions": [{"equation": "Mo(CO)₆ → Mo(CO)₅* + CO*"}, {"equation": "Mo(CO)₆ → Mo(CO)₆*, between the inhibitors"}]}}, "on_the_layer_with_one_molecule_missing": {"the_layer_alone": {"room_above_the_roomiest_site_Å": 4.2, "work_function_eV": 3.59, "dipole_e_Å": 1.19}, "binding": {"value": {"quantity": "adsorption energy of the whole precursor, which is negative where it binds", "eV": {"r²SCAN+rVV10": -0.64, "optB88-vdW": -0.72, "rev-vdW-DF2": -0.48}, "agreement": "The slab's 3 methods with dispersion agree on the sign, and span 0.24 eV, or 38% of r²SCAN+rVV10's value."}, "held_by": "bonding of its O to the face's W", "shortest_distances_Å": {"its O to the face's W": 2.32}, "height_of_its_Mo_above_the_undisturbed_layer's_highest_heavy_atom_Å": 1.4, "bader_charge_of_the_bound_molecule_e": -0.18}, "reactions": [{"sort": "scission of its Mo–CO bond", "equation": "Mo(CO)₆ → Mo(CO)₅* + CO*", "outcome": "No barrier to the change of bonds was calculated, since in the learned potential this path's top lay over 0.4 eV under the gas, and the precursor didn't stay whole at its start.", "values": [{"quantity": "reaction energy with all the products on the surface, from the layer and the gas apart", "eV": {"r²SCAN+rVV10": -5.59, "optB88-vdW": -4.54, "rev-vdW-DF2": -4.77}, "agreement": "The slab's 3 methods with dispersion agree on the sign, and span 1.05 eV, or 19% of r²SCAN+rVV10's value."}], "states": [{"state": "the products on the surface", "energy_eV": -5.59, "lengths_Å": {"Mo128–C131": 3.58, "Mo128–W72": 2.96, "C131–W67": 1.99}, "height_of_its_Mo_above_the_undisturbed_layer's_highest_heavy_atom_Å": -1.5, "bonded_neighbours_Å": {"W67": "C131 1.99, C124 2.45, 10 W at 2.71 to 3.29, Mo128 3.44", "W72": "C135 2.11, 10 W at 2.68 to 3.23, Mo128 2.96", "Mo128": "C137 1.99, C133 2.01, C139 2.03, C135 2.18, C129 2.26, W68 2.76, W73 2.92, W72 2.96, W67 3.44", "C131": "O132 1.25, W67 1.99, W71 2.19, W66 2.49"}, "bader_charges_e": {"W67": 0.53, "W72": 0.31, "Mo128": 1.18, "C131": 0.07}, "work_function_eV": 4.08, "dipole_e_Å": 0.79}], "positions_Å": {"the products on the surface": "W66 -0.62 8.21 12.61; W67 -0.76 10.96 12.91; W68 -0.99 13.75 12.73; W69 -1.21 16.40 12.64; W71 1.95 9.28 12.69; W72 1.73 11.99 12.64; W73 1.67 14.72 12.65; W74 1.35 17.49 12.75; W76 4.27 13.11 12.72; Mo128 0.56 13.37 14.99; C129 0.21 15.34 13.95; O130 0.04 16.65 14.36; C131 0.40 9.89 14.13; O132 1.22 9.33 14.89; C133 -1.29 13.62 15.76; O134 -2.29 13.80 16.30; C135 2.59 13.01 14.28; O136 3.78 12.95 14.76; C137 1.14 14.68 16.37; O138 1.37 15.47 17.17; C139 0.91 11.91 16.36; O140 1.14 11.19 17.22"}}, {"sort": "the reaction of a pose as DFT relaxed it", "equation": "Mo(CO)₆ → its products* (Mo–C parted)", "outcome": "A pose that the learned potential had reached from the gas, with springs keeping the precursor whole, reacted as DFT relaxed it. No barrier before that pose was searched for.", "doubts": ["Some of these results are doubtful; see the notes after them."], "values": [{"quantity": "reaction energy with all the products on the surface, from the layer and the gas apart", "eV": {"r²SCAN+rVV10": -5.08, "optB88-vdW": -4.27, "rev-vdW-DF2": -4.38}, "agreement": "The slab's 3 methods with dispersion agree on the sign, and span 0.81 eV, or 16% of r²SCAN+rVV10's value."}], "states": [{"state": "the products on the surface", "energy_eV": -5.08, "height_of_its_Mo_above_the_undisturbed_layer's_highest_heavy_atom_Å": -1.2, "bonded_neighbours_Å": {"Mo128": "C131 1.96, C135 2.01, C129 2.03, C133 2.12, C139 2.14, W67 2.91, W72 2.94, W68 3.24"}, "bader_charges_e": {"Mo128": 1.29}, "work_function_eV": 4.27, "dipole_e_Å": 0.63}], "notes_on_the_results": {"doubts": ["The search moved inhibitors by up to 1.8 Å across the face, and the energies include that. No barrier to those moves was calculated, so the layer may block more than this shows."]}}], "not_searched": ["No further reaction was searched, since in the learned potential the precursor reacts freely with the face itself."], "rates": {"celsius": [150, 250, 350], "gas_pressure_Pa": 10, "log10_collisions_with_a_site_per_second": [4.2, 4.2, 4.1], "the_whole_molecule": {"vibrations": "estimated", "entropy_of_adsorption_J_per_mol_K_at_250_C_and_1_bar": -171, "desorption": {"log10_prefactor_per_second_at_250_C": 16.9, "arrhenius_activation_energy_eV_at_250_C": {"r²SCAN+rVV10": 0.6, "rev-vdW-DF2": 0.45, "optB88-vdW": 0.68}, "log10_rate_constant_per_second": {"r²SCAN+rVV10": [9.7, 11.1, 12.0], "rev-vdW-DF2": [11.5, 12.5, "at once"], "optB88-vdW": [8.7, 10.3, 11.3], "spread": [2.8, 2.2, null]}}, "log10_share_of_sites_taken_if_it_did_not_react": {"r²SCAN+rVV10": [-5.5, -6.9, -7.9], "rev-vdW-DF2": [-7.3, -8.4, -9.1], "optB88-vdW": [-4.5, -6.1, -7.2], "spread": [2.8, 2.3, 1.9]}}, "reactions": [{"equation": "Mo(CO)₆ → Mo(CO)₅* + CO*", "note": "No barrier was found on the path to its product, so its rate is an upper limit.", "vibrations": "estimated", "log10_chance_that_a_colliding_molecule_reacts_before_it_leaves": {"r²SCAN+rVV10": [0.0, 0.0, 0.0], "rev-vdW-DF2": [0.0, 0.0, 0.0], "optB88-vdW": [0.0, 0.0, 0.0], "spread": [0.0, 0.0, 0.0]}, "log10_rate_per_site_per_second_if_it_were_the_only_reaction": {"r²SCAN+rVV10": [4.2, 4.2, 4.1], "rev-vdW-DF2": [4.2, 4.2, 4.1], "optB88-vdW": [4.2, 4.2, 4.1], "spread": [0.0, 0.0, 0.0]}}, {"equation": "Mo(CO)₆ → its products* (Mo–C parted)", "note": "No barrier was found on the path to its product, so its rate is an upper limit.", "vibrations": "estimated", "log10_rate_per_site_per_second_if_it_were_the_only_reaction": {"r²SCAN+rVV10": [4.2, 4.2, 4.1], "rev-vdW-DF2": [4.2, 4.2, 4.1], "optB88-vdW": [4.2, 4.2, 4.1], "spread": [0.0, 0.0, 0.0]}}]}}, "run_times": ["annealing of the layer with the learned potential PET-MAD and D3(BJ), 2 runs (127 to 170 atoms): 234 to 815 s each on 16 vCPUs (AMD EPYC).", "search for the precursor's poses on the layer with the learned potential PET-MAD and D3(BJ), 2 runs (140 to 183 atoms): 670 to 1,531 s each on 16 vCPUs (AMD EPYC).", "search for the precursor's reaction in the layer with the learned potential PET-MAD and D3(BJ), 2 runs (140 to 183 atoms): 2,438 to 7,504 s each on 16 vCPUs (AMD EPYC).", "r²SCAN+rVV10 relaxation of a molecule in the DFT code, with the learned potential PET-MAD choosing the steps (13 atoms): 85 s on 8 vCPUs (AMD EPYC).", "r²SCAN+rVV10 single point of a molecule in the DFT code, with a search for lower electronic states (13 atoms): 46 s on 8 vCPUs (AMD EPYC).", "r²SCAN+rVV10 relaxation, with the learned potential PET-MAD choosing the steps, 11 runs (127 to 183 atoms): 78 to 1,603 s each on 16 vCPUs (AMD EPYC, Intel Xeon).", "anneals by molecular dynamics, and relaxations with a learned potential, and not DFT, 3 runs (140 to 183 atoms): 146 to 187 s each on one shared H100.", "r²SCAN+rVV10 single point, with a search for lower electronic states, 10 runs (127 to 183 atoms): 830 to 3,555 s each on 16 vCPUs (AMD EPYC, Intel Xeon).", "r²SCAN+rVV10 held relaxation, with the learned potential PET-MAD choosing the steps (183 atoms): 916 s on 16 vCPUs (Intel Xeon).", "r²SCAN+rVV10 search for a saddle in the DFT code, with the learned potential PET-MAD choosing the steps, 2 runs (183 atoms): 2,353 to 6,174 s each on 16 vCPUs (AMD EPYC, Intel Xeon).", "rev-vdW-DF2 single point, with a search for lower electronic states, 10 runs (127 to 183 atoms): 560 to 1,989 s each on 16 vCPUs (AMD EPYC, Intel Xeon).", "optB88-vdW single point, with a search for lower electronic states, 10 runs (127 to 183 atoms): 528 to 2,014 s each on 16 vCPUs (AMD EPYC, Intel Xeon).", "rev-vdW-DF2 single point of a molecule in the DFT code, with a search for lower electronic states (13 atoms): 25 s on 8 vCPUs (AMD EPYC).", "optB88-vdW single point of a molecule in the DFT code, with a search for lower electronic states (13 atoms): 25 s on 8 vCPUs (AMD EPYC)."]}